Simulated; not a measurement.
{"formula": "Hg3Se2S", "space_group": "Cc", "property": "surface energy and work function", "of": {"face": "(0 0 1)", "terminations": ["Hg, with Se2S at 2.55 Å beneath it as cut", "2 Hg, with Se2S at 0.84 Å beneath it as cut"]}, "method": {"name": "r²SCAN+rVV10 on a slab", "program": "dft", "known_error": "In our r²SCAN tests, work functions were 0.2 eV too low on average and up to 0.7 (37 faces of 16 crystals), and five elements' mean surface energies within 21% of measurement; compounds' are untested."}, "notes": ["The surface stress is rough: in our test on one face of a metal, it went from 0.8 to 1.9 N/m with the mesh and the thickness.", "The cut parts a slightly buckled plane of atoms, and a face that ends in the whole plane can have very different values.", "The cut breaks 8.4 Hg–Se (2.66 to 2.67 Å) and 2.1 Hg–S (2.56 Å) bonds per nm², for the two new faces together.", "The slab's two sides differ, so its energy and stress are their means, and any pair of numbers is in the order of the terminations.", "The slab is bare and stoichiometric. A learned potential (PET-OMat) chose its cut and starting positions, from which r²SCAN+rVV10 relaxed it, with its middle held. A reconstruction may have been missed, and no other thickness was tried.", "The values leave out spin–orbit coupling."], "caution": "Some of these results are doubtful; see the notes after them.", "structure": {"cell": {"a": 7.42, "b": 12.857, "c": 7.419, "beta": 109.44}, "sites": [["Hg", "4a", 0, 0.0778, 0], ["Hg", "4a", 0.0017, 0.2431, 0.5148], ["Hg", "4a", 0.0131, 0.4165, 0.0179], ["Se", "4a", 0.3795, 0.0848, 0.1369], ["Se", "4a", 0.3805, 0.2529, 0.6354], ["S", "4a", 0.3791, 0.4192, 0.1351]], "relaxed_in": "r²SCAN+rVV10", "starting_structure": "a calculated one from the Alexandria database", "slab": {"atoms": 24, "thickness_A": 14.0, "surface_cell": {"a": 7.42, "b": 7.42, "gamma": 120.0}}}, "values": {"mean_surface_energy_J_per_m2": 0.43, "work_function_eV": [5.09, 5.33], "mean_tensile_surface_stress_averaged_over_directions_N_per_m": 0.2, "outer_atoms_move_out_from_slab_middle_A": [{"Hg": -2.15}, {"Hg": -0.72}]}, "ground_state": {"method": "r²SCAN+rVV10", "program": "dft", "energy_above_hull_meV_per_atom": 32, "magnetic_order": "none"}, "notes_on_the_results": {"notes": ["Relaxing forms new Hg–Se bonds of 2.47 Å in place of severed ones.", "It moves Hg atoms by up to 3.0 Å, so the values are of a face that has rearranged, and may no longer end as it was cut.", "The remaining notes are on the crystal's structure and ground state.", "The ground state's bands, in r²SCAN+rVV10, touch or overlap only slightly, and that functional can close a real gap."]}, "run_times": {"this_property": ["The learned potential PET-OMat, first guess at the structure, which DFT may not use (12 atoms): 6 s on 4 vCPUs (AMD EPYC).", "The learned potential PET-OMat, screening and relaxations of candidate slabs, 3 runs (at most 112 atoms): from 70 s (1 face) to 4.0 min (15 faces) on 16 vCPUs, summing to 6.7 min.", "r²SCAN+rVV10 relaxation in a fixed cell (24 atoms, 25 k-points, cell with vacuum, 7 steps): 12 min on 4 vCPUs (Intel Xeon Platinum 8375C).", "r²SCAN+rVV10 single point, 3 runs: from 46 s (12 atoms, 704 k-points) to 1.9 min (24 atoms, 64 k-points, cell with vacuum) on 16 vCPUs (AMD EPYC), summing to 4.0 min.", "r²SCAN+rVV10 relaxation in a fixed cell, 4 runs (cell with vacuum): from 85 s (24 atoms, 25 k-points, 7 steps) to 18 min (48 atoms, 15 k-points, 33 steps) on 16 vCPUs (AMD EPYC), summing to 22 min.", "r²SCAN+rVV10 single point, 6 runs: from 48 s (12 atoms, 640 k-points) to 3.0 min (48 atoms, 40 k-points, cell with vacuum) on 16 vCPUs, summing to 10 min.", "r²SCAN+rVV10 single point with band energies, 2 runs (24 atoms, 64 k-points, bands at 20 k-points, cell with vacuum): 1.8 to 1.9 min each on 16 vCPUs.", "Together these used 13 vCPU-hours.", "These runs were for 5 cuts of its faces together."]}}